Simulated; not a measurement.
{"formula": "Pd2Ag2Ga7", "space_group": "C2/m", "property": "relaxed structure and formation energy", "method": {"name": "r²SCAN", "program": "dft", "known_error": "On alloys and other crystals with few anions or none in our tests, it missed measured formation enthalpies by 0.05 eV per atom and volumes by 1.5% on average. Its competing phases and elements may have used any of our builds. Put on one zero, their energies agreed within 0.13 meV per atom in nine of ten, but about one magnetic run in fifty ended in another state."}, "notes": ["A learned potential took the relaxation's first steps, and DFT finished it. No distortion of lower symmetry was looked for, except any that an order of spins or orbitals brings, so the crystal may be unstable against one.", "The hull is built from a list of measured and predicted phases of these elements, in the same method. Most of those were relaxed by a learned potential and then loosely by DFT, which in a few left the potential's cell as it was.", "In our tests the cohesive energies of 22 transition metals missed by 0.4 eV per atom on average, and a compound carries its elements' errors in proportion.", "The states at the Fermi level are averaged over about 0.1 eV.", "A label such as Ga1 counts that element's sites, in the structure's order.", "The formation energy is relative to fcc Pd (ferromagnetic in r²SCAN, unlike the real metal; the moments lower that metal by about 10 meV per Pd atom), fcc Ag and α-Ga.", "Our list of phases has no other structure of this formula, so none was compared."], "values": {"formation_energy_eV_per_atom": -0.172, "energy_above_hull_meV_per_atom": 85, "cohesive_energy_eV_per_atom": 3.25, "band_gap_eV": 0.0, "states_at_fermi_level_per_eV_per_atom": 0.27, "unenhanced_sommerfeld_coefficient_mJ_per_K2_per_mol_of_atoms": 0.64, "density_g_per_cm3": 8.39, "volume_Å3_per_atom": 16.49, "magnetic_order": "none", "dimensions_of_bonding": 3, "is_polar": false, "nearest_neighbours_Å": {"Pd–Ga": 2.49, "Ag–Ga": 2.77}, "neighbours": {"Pd": "8 Ga at 2.49 to 2.87 Å, 1 Pd at 2.94 Å and 2 Ag at 2.97 Å", "Ag": "8 Ga (2 at 2.77, 4 at 2.78 and 2 at 3.17 Å), 3 Ag (1 at 2.95 and 2 at 3.28 Å) and 2 Pd at 2.97 Å", "Ga1": "2 Pd at 2.49 Å (180° apart) and 10 Ga (2 at 2.77, 4 at 2.81 and 4 at 2.99 Å) [icosahedron]", "Ga2": "1 Pd at 2.71 Å, 6 Ga at 2.76 to 3.02 Å and 4 Ag (2 at 2.77 and 2 at 2.78 Å)", "Ga3": "3 Pd (1 at 2.54, 1 at 2.65 and 1 at 2.87 Å), 2 Ag at 2.78 and 3.17 Å and 6 Ga at 2.81 to 3.02 Å"}, "lowest_mixture_of_other_formulas": [{"formula": "Pd3Ga7", "space_group": "Im-3m", "share_of_atoms": 0.606, "formation_energy_eV_per_atom": -0.418, "structure_is_from": "the Materials Project"}, {"formula": "Ag3Ga", "space_group": "R3", "share_of_atoms": 0.242, "formation_energy_eV_per_atom": -0.014, "structure_is_by_analogy": true}, {"formula": "Ga", "share_of_atoms": 0.151}], "energy_above_that_mixture_meV_per_atom": 85}, "structure": {"cell": {"a": 6.291, "b": 7.749, "c": 7.674, "beta": 104.14}, "sites": [["Pd", "4i", 0.398, 0, 0.6529], ["Ag", "4g", 0, 0.3096, 0], ["Ga", "2c", 0, 0, 0.5], ["Ga", "4i", 0.1198, 0, 0.8718], ["Ga", "8j", 0.2349, 0.312, 0.6785]], "relaxed_in": "r²SCAN", "before_relaxation": {"source": "a calculated one from the Alexandria database", "space_group": "C2/m", "cell": {"a": 6.32, "b": 8.009, "c": 7.637, "beta": 103.3}, "sites": [["Pd", "4i", 0.3974, 0, 0.6537], ["Ag", "4g", 0, 0.3103, 0], ["Ga", "2c", 0, 0, 0.5], ["Ga", "4i", 0.1199, 0, 0.8732], ["Ga", "8j", 0.233, 0.3109, 0.6793]]}}, "notes_on_the_results": {"notes": ["No lower state came from starting with parallel or opposed spins."]}, "run_times": {"relaxation_and_ground_state": ["The learned potential PET-MAD, first guess at the structure, which DFT may not use (11 atoms): 13 s on 4 vCPUs (Intel Xeon).", "r²SCAN single point, 4 runs (11 atoms): from 14 s (192 k-points, light settings) to 15 s (196 k-points, light settings) on 4 vCPUs, summing to 59 s.", "r²SCAN single point, 9 runs: from 6 s (11 atoms, 192 k-points, spin-polarised, light settings) to 37 s (11 atoms, 480 k-points) on 16 vCPUs, summing to 2.5 min.", "r²SCAN relaxation, 2 runs (11 atoms): 17 s (240 k-points, 10 steps) and 22 s (480 k-points, 7 steps) on 16 vCPUs (AMD EPYC).", "r²SCAN single point with band energies (11 atoms, 240 k-points, bands at 320 k-points): 21 s on 16 vCPUs (AMD EPYC).", "Together these used 61 vCPU-minutes."]}}